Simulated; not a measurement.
{"title": "Selective deposition: binding and first reactions of aniline on bare Ta(110)", "notation": "A star marks what is bound to the surface.", "series": [{"series": "Selective deposition: aniline on each surface", "what_changes": "the surface"}, {"series": "Selective deposition: each inhibitor on bare Ta(110)", "what_changes": "the inhibitor"}], "method": {"slab": "The slab was cut from the bulk crystal, with 4 atomic layers. The lowest 2 are held at the bulk's places. For this record DFT relaxed all but the 32 held atoms of the slab's 64 (Ta₆₄), in a periodic cell of 11.41 by 11.41 Å at 109° (1.23 nm²) that is 27.5 Å high.", "dft": "Plane-wave PAW DFT, with a cutoff of 510 eV (around which the plane waves fade out), a 3×3 mesh of k-points shifted from Γ by 0.5 and 0.5 of a step, Gaussian smearing of 0.2 eV and a dipole correction. Each gas is one molecule in a box, at the same cutoff. Structures were converged on r²SCAN+rVV10's own forces, to 0.03 eV/Å unless a doubt says otherwise, by our optimiser, in which a learned potential only chooses the next point. Each energy is then a single point with a search for lower electronic states, magnetic ones included. The values in optB88-vdW, rev-vdW-DF2 and RPBE are such single points on r²SCAN+rVV10's structures, and not those methods' own minima or saddles. RPBE has no dispersion term, so can put a state that dispersion binds, as it does a large adsorbed molecule, far too high.", "search_for_poses": "Poses of the whole molecule were proposed by the learned potential PET-MAD-S 1.6.0 and another learned potential, from 240 starts and by brief heating. DFT relaxed 6 of the lowest. The bound state is the lowest that stayed whole, of those and of the reactions' own starts, and a lower one may exist.", "search_for_reactions": "The sorts of reaction were chosen by rule, from the molecule's groups and the face's sites. Each was searched with the potential PET-MAD (PET-MAD-S 1.6, learned from r²SCAN without spin), with D3(BJ) added, from many docked starts at a few sites of each kind and from the lowest poses, by climbing from half-made bonds and by driving them. DFT followed the likeliest paths of the likeliest sorts, going by their tops and by how firmly their products are held. A product is its own path's, and a lower one may lie at another site. A saddle has a negative curvature in DFT, and was followed down on both sides. No barrier was searched for between the gas, the bound state and a path's own start. A lower path, or another reaction altogether, may exist.", "warnings": "The optimiser's points go through the program's interface for dynamics, which can warn of a trajectory's energy whenever the search jumps to an unrelated structure. A real change of electronic state at a given structure shows against its single point, and is then listed as a doubt.", "states": "All of these are r²SCAN+rVV10's, unless a key names another method. An atom's number is its place in the cell, and a bonded neighbour is any atom within about 1.3 times the sum of the covalent radii, which at a saddle can be a mere contact. Energies count from the surface before the step, with any arriving gas far away. An imaginary wavenumber is from DFT's curvature along a direction that the optimiser's model gave, so its size is a lower limit. Where a molecule has no bound empty level, its LUMO is a state of its box. A d band's centre is taken from 10 eV below the Fermi level to 5 eV above. The dipole is the whole cell's, and is positive where its positive end is on top. Lists of vibrations hold the other atoms still, and so can give a smaller imaginary one. Positions are those of the molecule and the atoms that hold it, with the vacuum along +z."}, "known_errors": ["This method's transition states missed our check against measurements: r²SCAN+rVV10 put 18 of 19, mostly of small molecules on silicon and metals, lower against the gas than experiments do, and was off by 0.38 eV on average (76% of their mean size, or 3.7 decades in a rate at 250 °C), and rev-vdW-DF2 by 0.30 eV (59%). A second check judged r²SCAN+rVV10's mean errors by pass marks that we fixed beforehand. Its measurements are mostly of small molecules, and its desorptions mostly of weakly bound ones, near 200 K. The 55 free-energy barriers to desorption from metals were 22% off, mostly too high, which passes, but is no better than guessing one value for all (rev-vdW-DF2 was 30% off, mostly too low, and misses). Without Au and Ag r²SCAN+rVV10's error is 32%, which would miss. The 31 on bare oxides and graphite were 18% off, which passes (rev-vdW-DF2 was 29% off, and misses). The 20 prefactors of desorption were 1.5 decades off, mostly too high, which only just passes, but is no better than guessing one value for all. The 16 free-energy barriers to a first reaction on metals were 26% off, mostly too low, which misses (rev-vdW-DF2 was 26% off, mostly too low, and misses). The 14 free-energy barriers to a layer's decomposition on metals were 51% off, mostly too high, which misses, and is no better than guessing one value for all (rev-vdW-DF2 was 50% off, and misses). The worst was four times too high, in a perfect layer that left its fragments no free site, and 3 more layers gave no value. The 10 chances that a precursor reacts at a collision were 4.2 decades off, too high in 8, which misses, and is no better than guessing one value for all (rev-vdW-DF2 was 4.0 decades off, too high in 8, and misses). About half of those references are our estimates from the dose that saturates a face, whereas the calculation is for its best site. The 12 chances that H₂ or CH₄ reacts at a collision with a metal were 1.6 decades off, too high in 12, which passes (rev-vdW-DF2 was 1.0 decades off, too high in 10, and passes). The 43 full layers' densities were 27% off, which misses. On metals the outcome was right for 42 of 43 molecules that react on heating, and 18 of 27 that leave whole, which misses. Another 5 of its slowest cases hadn't ended. No rate was checked for a precursor of Mo, Ru or Hf, on a native oxide, or for any precursor on a layer.", "In r²SCAN+rVV10, 39 bound states moved by 0.02 eV on average (1% of the binding), and by 0.2 eV at most. The tops of 34 fastest reactions moved by 0.11 eV (11% of the barrier): four were lower by 0.1 to 0.5 eV, and three were higher, the worst by 0.8 and 1.2 eV. Once a slower reaction's top fell by 0.5 eV, which made it the fastest. Both searches share their potentials and their rules for sites, so they can miss the same path.", "Outside the rates, energies are electronic ones, extrapolated to no smearing, with no zero-point, thermal or entropy terms and no spin–orbit coupling. They hold for this slab and coverage, and the slab's size wasn't varied for this case.", "The face is one ideal slab, without steps, defects or impurities other than any that its description names, and it carries one such molecule in each cell.", "These are calculated steps on ideal slabs, and no forecast of whether or where a film grows, even where the methods agree. A rule that we built on such steps called 22 of 50 published cases of selective deposition rightly (44%), where always saying “no selectivity” gets 25."], "binding": {"value": {"quantity": "adsorption energy, which is negative where it binds. With its sign turned it's the barrier to desorption, if none lies in the way of adsorption", "eV": {"r²SCAN+rVV10": -3.91, "optB88-vdW": -2.86, "rev-vdW-DF2": -3.15, "RPBE": -1.33}, "agreement": "The slab's 3 methods with dispersion agree on the sign, and span 1.05 eV, or 27% of r²SCAN+rVV10's value. RPBE, without dispersion, has the same sign as r²SCAN+rVV10."}, "relaxed_poses_above_the_lowest_in_r²SCAN+rVV10_eV": "0.00, 0.13, 0.22, 0.39, 0.59, 0.72. These are the relaxations' own energies, before any search for a lower magnetic state.", "held_by": "11 bonds between its C and the face's Ta and 1 bond between its N and the face's Ta", "shortest_distances_Å": {"its C to the face's Ta": 2.32, "its N to the face's Ta": 2.31}, "its_most_stretched_bond": "C–C, by 5%", "states": {"the surface alone": {"bonded_neighbours_Å": {"Ta61": "10 Ta at 2.78 to 3.30"}, "bader_charges_e": {"Ta61": -0.13}, "work_function_eV": 4.98, "d_band_centres_from_the_fermi_level_eV": {"Ta61": 0.65}, "dipole_e_Å": 0.04}, "the free molecule": {"bonded_neighbours_Å": {"N65": "H72 1.01, H73 1.01, C66 1.39", "C68": "H75 1.08, C67 1.39, C69 1.39", "C70": "H77 1.08, C71 1.39, C69 1.39"}, "bader_charges_e": {"N65": -1.15, "C68": -0.01, "C70": -0.01}, "homo_lumo_gap_eV": {"r²SCAN+rVV10": 4.29}}, "the bound molecule": {"bonded_neighbours_Å": {"Ta61": "C70 2.32, C68 2.32, C71 2.35, C67 2.35, C69 2.39, C66 2.48, 10 Ta at 2.93 to 3.44", "N65": "H72 1.02, H73 1.02, C66 1.43, Ta60 2.31", "C68": "H75 1.11, C69 1.43, C67 1.45, Ta61 2.32, Ta62 2.52", "C70": "H77 1.11, C69 1.43, C71 1.45, Ta61 2.32, Ta49 2.52"}, "bader_charges_e": {"Ta61": 0.55, "N65": -1.21, "C68": -0.3, "C70": -0.3, "sum over the atoms from the gas": -1.3}, "work_function_eV": 3.69, "dipole_e_Å": 0.9}}, "vibrations": {"method": "r²SCAN+rVV10, harmonic, with imaginary wavenumbers written as negative", "moving_atoms": "C6H7N", "zero_point_energy_less_the_reactants_eV": -0.11, "wavenumbers_per_cm": [3540, 3449, 2922, 2897, 2896, 2870, 2869, 1607, 1473, 1441, 1404, 1350, 1318, 1225, 1180, 1086, 1057, 1029, 1002, 972, 925, 905, 884, 861, 843, 832, 806, 761, 601, 567, 519, 503, 488, 428, 379, 368, 296, 287, 275, 147, 141, 108]}, "positions_Å": "Ta49 3.92 5.33 12.90; Ta50 2.88 8.10 12.89; Ta57 -2.01 5.44 12.88; Ta60 -1.02 2.59 13.02; Ta61 0.96 5.40 13.10; Ta62 -0.09 8.16 12.90; Ta64 2.00 2.61 12.88; N65 -0.66 3.10 15.25; C66 0.17 4.27 15.16; C67 -0.44 5.54 14.98; C68 0.39 6.73 14.92; C69 1.81 6.60 14.99; C70 2.41 5.30 14.92; C71 1.56 4.12 14.98; H72 -0.19 2.32 15.69; H73 -1.55 3.28 15.69; H74 -1.52 5.68 15.19; H75 -0.08 7.70 15.15; H76 2.44 7.48 15.18; H77 3.48 5.18 15.15; H78 2.06 3.15 15.19"}, "reactions": [{"sort": "scission of one of its C–H bonds", "equation": "aniline → C₆H₆N* + H*, by C–H scission", "reacting_bonds": {"where_the_path's_search_began": "at a C bonded to two C and one H, over one Ta atom", "bonds_to_break": ["C67–H74"], "pairs_that_the_search_drew_together": ["H74–Ta49", "C67–Ta49"]}, "outcome": "One saddle was found on the path. The product has a lower form, which a learned potential found and DFT relaxed, and the way to it wasn't calculated. The reaction energy is that form's.", "values": [{"quantity": "barrier, from the bound molecule to the highest saddle", "eV": {"r²SCAN+rVV10": 0.54, "optB88-vdW": 0.51, "rev-vdW-DF2": 0.49, "RPBE": 0.44}, "agreement": "The slab's 3 methods with dispersion span 0.05 eV, or 9% of r²SCAN+rVV10's value."}, {"quantity": "energy of the highest saddle, from the reactants apart", "eV": {"r²SCAN+rVV10": -3.37, "optB88-vdW": -2.34, "rev-vdW-DF2": -2.66, "RPBE": -0.9}, "agreement": "The slab's 3 methods with dispersion agree on the sign, and span 1.03 eV, or 31% of r²SCAN+rVV10's value. RPBE, without dispersion, has the same sign as r²SCAN+rVV10."}, {"quantity": "reaction energy with all the products on the surface, from the reactants apart", "eV": {"r²SCAN+rVV10": -4.6, "optB88-vdW": -3.49, "rev-vdW-DF2": -3.76, "RPBE": -2.0}, "agreement": "The slab's 3 methods with dispersion agree on the sign, and span 1.11 eV, or 24% of r²SCAN+rVV10's value. RPBE, without dispersion, has the same sign as r²SCAN+rVV10."}], "states": [{"state": "the path's start", "is": "a minimum", "energy_eV": -3.75, "lengths_Å": {"C67–H74": 1.12, "H74–Ta49": 2.23, "C67–Ta49": 2.24}, "bonded_neighbours_Å": {"Ta49": "H74 2.23, C67 2.24, C68 2.50, 10 Ta at 2.81 to 3.50", "C67": "H74 1.12, C66 1.43, C68 1.48, Ta49 2.24, Ta50 2.50", "H74": "C67 1.12, Ta49 2.23"}, "bader_charges_e": {"Ta49": 0.29, "C67": -0.39, "H74": 0.0, "sum over the atoms from the gas": -1.75}, "work_function_eV": 3.72, "dipole_e_Å": 0.89, "other_bonds_since_the_reactants": "Ta49–C68, Ta50–C66, Ta50–C67, Ta50–C70, Ta50–C71, Ta54–N65, Ta61–C68, Ta61–C69 and 2 more formed"}, {"state": "the saddle", "is": "a saddle", "energy_eV": -3.37, "lengths_Å": {"C67–H74": 1.48, "H74–Ta49": 1.91, "C67–Ta49": 2.1}, "imaginary_wavenumber_per_cm": 1163, "bonded_neighbours_Å": {"Ta49": "H74 1.91, C67 2.10, C68 2.42, 10 Ta at 2.83 to 3.49", "C67": "C66 1.42, C68 1.49, Ta49 2.10, Ta50 2.34", "H74": "Ta49 1.91"}, "bader_charges_e": {"Ta49": 0.49, "C67": -0.53, "H74": -0.21, "sum over the atoms from the gas": -2.1}, "work_function_eV": 3.79, "dipole_e_Å": 0.84, "other_bonds_since_the_reactants": "Ta49–C68, Ta50–C66, Ta50–C67, Ta50–C70, Ta50–C71, Ta54–N65, Ta61–C68, Ta61–C69 and 2 more formed"}, {"state": "the path's end", "is": "a minimum", "energy_eV": -4.12, "lengths_Å": {"C67–H74": 2.27, "H74–Ta49": 2.06, "C67–Ta49": 2.06}, "bonded_neighbours_Å": {"Ta49": "H74 2.06, C67 2.06, C68 2.51, 10 Ta at 2.85 to 3.39", "C67": "C66 1.41, C68 1.47, Ta49 2.06, Ta50 2.37", "H74": "Ta53 1.88, Ta54 2.02, Ta49 2.06"}, "bader_charges_e": {"Ta49": 0.7, "C67": -0.57, "H74": -0.59, "sum over the atoms from the gas": -2.57}, "work_function_eV": 3.9, "dipole_e_Å": 0.77, "other_bonds_since_the_reactants": "Ta49–C68, Ta50–C66, Ta50–C67, Ta50–C70, Ta50–C71, Ta53–H74, Ta54–N65, Ta54–H74 and 4 more formed"}, {"state": "the settled product", "bonded_neighbours_Å": {"Ta49": "C67 2.06, C68 2.40, 10 Ta at 2.82 to 3.47", "C67": "C66 1.41, C68 1.50, Ta49 2.06, Ta50 2.39", "H74": "Ta58 1.97, Ta62 2.04, Ta57 2.08"}, "bader_charges_e": {"Ta49": 0.51, "C67": -0.64, "H74": -0.62}, "work_function_eV": 3.83, "dipole_e_Å": 0.81}], "vibrations_at_its_top": {"method": "r²SCAN+rVV10, harmonic, with imaginary wavenumbers written as negative", "moving_atoms": "C6H7NTa", "zero_point_energy_less_the_reactants_eV": -0.24, "wavenumbers_per_cm": [3514, 3427, 3137, 3045, 3030, 2928, 1608, 1562, 1446, 1406, 1315, 1275, 1235, 1186, 1132, 1113, 1061, 984, 962, 934, 892, 880, 824, 788, 736, 726, 676, 573, 543, 531, 504, 473, 462, 428, 369, 344, 311, 306, 226, 177, 175, 117, 115, 112, -1165]}, "positions_Å": {"the saddle": "Ta49 3.75 5.29 12.97; Ta50 2.85 8.18 13.00; Ta54 5.79 8.12 13.06; Ta61 0.88 5.32 12.96; Ta62 0.00 8.02 13.01; N65 5.13 8.28 15.29; C66 3.76 7.87 15.15; C67 3.51 6.59 14.59; C68 2.25 5.81 14.79; C69 1.03 6.71 14.85; C70 1.35 8.18 14.88; C71 2.65 8.73 15.28; H72 5.22 9.25 15.60; H73 5.66 7.69 15.93; H74 4.85 6.02 14.35; H75 2.27 5.09 15.61; H76 0.30 6.38 15.59; H77 0.52 8.83 15.22; H78 2.70 9.69 15.78", "the settled product": "Ta49 3.80 5.27 12.95; Ta50 2.86 8.19 13.00; Ta54 5.77 8.12 13.06; Ta57 -1.96 5.40 12.93; Ta58 8.53 8.13 12.88; Ta61 0.93 5.29 12.95; Ta62 0.02 7.99 13.04; N65 5.17 8.23 15.30; C66 3.81 7.81 15.14; C67 3.59 6.54 14.57; C68 2.30 5.80 14.75; C69 1.08 6.69 14.83; C70 1.39 8.16 14.90; C71 2.70 8.68 15.30; H72 5.27 9.18 15.66; H73 5.71 7.59 15.87; H74 -1.57 7.14 13.99; H75 2.31 5.05 15.54; H76 0.34 6.35 15.56; H77 0.57 8.80 15.28; H78 2.77 9.63 15.81"}}, {"sort": "scission of its N–H bond", "equation": "aniline → NHPh* + H*, by N–H scission", "reacting_bonds": {"where_the_path's_search_began": "with the molecule's H brought to a Ta atom bonded to ten Ta, and its N to a Ta atom bonded to ten Ta", "bonds_to_break": ["N65–H72"], "pairs_that_the_search_drew_together": ["H72–Ta50", "N65–Ta61"]}, "outcome": "One saddle was found on the path. The product has a lower form, which a learned potential found and DFT relaxed, and the way to it wasn't calculated. The reaction energy is that form's.", "values": [{"quantity": "barrier, from the bound molecule to the highest saddle", "eV": {"r²SCAN+rVV10": 0.8, "optB88-vdW": 0.77, "rev-vdW-DF2": 0.73, "RPBE": 0.8}, "agreement": "The slab's 3 methods with dispersion span 0.07 eV, or 9% of r²SCAN+rVV10's value."}, {"quantity": "energy of the highest saddle, from the reactants apart", "eV": {"r²SCAN+rVV10": -3.11, "optB88-vdW": -2.08, "rev-vdW-DF2": -2.41, "RPBE": -0.53}, "agreement": "The slab's 3 methods with dispersion agree on the sign, and span 1.03 eV, or 33% of r²SCAN+rVV10's value. RPBE, without dispersion, has the same sign as r²SCAN+rVV10."}, {"quantity": "reaction energy with all the products on the surface, from the reactants apart", "eV": {"r²SCAN+rVV10": -5.29, "optB88-vdW": -4.03, "rev-vdW-DF2": -4.36, "RPBE": -2.44}, "agreement": "The slab's 3 methods with dispersion agree on the sign, and span 1.26 eV, or 24% of r²SCAN+rVV10's value. RPBE, without dispersion, has the same sign as r²SCAN+rVV10."}], "states": [{"state": "the saddle", "is": "a saddle", "energy_eV": -3.11, "lengths_Å": {"N65–H72": 1.35, "H72–Ta50": 2.22, "N65–Ta61": 2.17}, "imaginary_wavenumber_per_cm": 1381, "bonded_neighbours_Å": {"Ta50": "H72 2.22, 10 Ta at 2.74 to 3.55", "Ta61": "N65 2.17, C66 2.31, C67 2.43, 10 Ta at 2.80 to 3.55", "N65": "H73 1.02, H72 1.35, C66 1.46, Ta61 2.17, Ta62 2.52", "H72": "N65 1.35, Ta62 2.06, Ta50 2.22"}, "bader_charges_e": {"Ta50": 0.04, "Ta61": 0.51, "N65": -1.19, "H72": -0.06, "sum over the atoms from the gas": -2.25}, "work_function_eV": 3.93, "dipole_e_Å": 0.74, "other_bonds_since_the_reactants": "Ta49–C66, Ta49–C69, Ta49–C70, Ta49–C71, Ta52–C68, Ta52–C69, Ta61–C66, Ta61–C67 and 4 more formed"}, {"state": "the settled product", "bonded_neighbours_Å": {"Ta50": "H72 2.03, N65 2.31, C71 2.74, C66 2.77, 10 Ta at 2.84 to 3.37", "Ta61": "N65 2.24, C66 2.32, C67 2.36, 10 Ta at 2.81 to 3.35", "N65": "H73 1.02, C66 1.47, Ta61 2.24, Ta50 2.31, Ta62 2.38", "H72": "Ta51 2.01, Ta50 2.03, Ta55 2.06"}, "bader_charges_e": {"Ta50": 0.51, "Ta61": 0.52, "N65": -1.35, "H72": -0.62}, "work_function_eV": 3.98, "dipole_e_Å": 0.71}]}], "rates": {"about": "Rates are by transition-state theory, from each named method's energies on r²SCAN+rVV10's structures, with a value for each temperature. The spread is the range of the methods' logarithms. rev-vdW-DF2 and optB88-vdW are close kin, so their agreement shows little. Gases are ideal, with their translation, rigid rotation, symmetry number and spin. Calculated vibrations are r²SCAN+rVV10's harmonic ones, of the whole molecule and of the surface's light atoms that it engages. A small imaginary one counts as real, and any under 50 cm⁻¹ is raised to that. Estimated vibrations come from a rule of ours, which turns a gas's rigid motions into soft vibrations and is fitted to calculated ones, so their prefactors are only typical ones. On 919 calculated states, most of them outside that fit, it misses the free energy's thermal part by 12% on average (about 13-fold in a rate at 280 °C), and by far more with bulky ligands, so it's shifted to match a like calculated state where there is one. Every site is taken to cover 0.2 nm², to match the calculated one, to ignore its neighbours and to trap each molecule that strikes it while it's empty. Desorption follows from that by detailed balance. “At once” marks a constant over kT/h, about 10¹³ s⁻¹, where this theory fails and no spread is given. A reaction's rate is how fast an unreacted site is converted for good, if that were its only reaction. A product can fall back until its by-product leaves, or until a further step uses it up, which is assumed to take a second. Only the time that a site spends unreacted is counted, so a rate can exceed that step's. An H atom that splits off an arriving molecule on a metal is assumed not to return. The rate includes the wait for a molecule, so it can't exceed the collisions, and methods that all reach that limit may still differ on the barrier. Tunnelling, other conformers and a weakly bound molecule's free gliding are left out, so the spread isn't the whole error. These are single steps on an ideal face, and not rates of growth.", "celsius": [150, 250, 350, 450], "gas_pressure_Pa": 10, "log10_collisions_with_a_site_per_second": [4.4, 4.4, 4.3, 4.3], "the_whole_molecule": {"vibrations": "calculated", "entropy_of_adsorption_J_per_mol_K_at_250_C_and_1_bar": -217, "desorption": {"log10_prefactor_per_second_at_250_C": 19.5, "arrhenius_activation_energy_eV_at_250_C": {"r²SCAN+rVV10": 3.97, "rev-vdW-DF2": 3.2, "optB88-vdW": 2.91}, "log10_rate_constant_per_second": {"r²SCAN+rVV10": [-27.8, -18.8, -12.6, -8.2], "rev-vdW-DF2": [-18.7, -11.4, -6.5, -2.9], "optB88-vdW": [-15.3, -8.6, -4.1, -0.9], "spread": [12.5, 10.2, 8.5, 7.3]}}, "log10_share_of_sites_taken_if_it_did_not_react": {"r²SCAN+rVV10": [0.0, 0.0, 0.0, 0.0], "rev-vdW-DF2": [0.0, 0.0, 0.0, 0.0], "optB88-vdW": [0.0, 0.0, 0.0, 0.0], "spread": [0.0, 0.0, 0.0, 0.0]}}, "reactions": [{"equation": "aniline → C₆H₆N* + H*, by C–H scission", "vibrations": "calculated", "over_its_transition_state_from_the_bound_molecule": {"log10_prefactor_per_second_at_250_C": 12.8, "arrhenius_activation_energy_eV_at_250_C": {"r²SCAN+rVV10": 0.43, "rev-vdW-DF2": 0.38, "optB88-vdW": 0.41}, "log10_rate_constant_per_second": {"r²SCAN+rVV10": [7.6, 8.6, 9.3, 9.8], "rev-vdW-DF2": [8.2, 9.1, 9.7, 10.1], "optB88-vdW": [7.9, 8.8, 9.4, 9.9], "spread": [0.6, 0.5, 0.4, 0.3]}}, "log10_reverse_rate_constant_per_second": {"r²SCAN+rVV10": [-1.4, 1.4, 3.3, 4.6], "rev-vdW-DF2": [0.2, 2.6, 4.3, 5.5], "optB88-vdW": [-0.4, 2.2, 3.9, 5.2], "spread": [1.6, 1.2, 1.0, 0.9]}, "log10_chance_that_a_colliding_molecule_reacts_before_it_leaves": {"r²SCAN+rVV10": [0.0, 0.0, 0.0, 0.0], "rev-vdW-DF2": [0.0, 0.0, 0.0, 0.0], "optB88-vdW": [0.0, 0.0, 0.0, 0.0], "spread": [0.0, 0.0, 0.0, 0.0]}, "log10_rate_per_site_per_second_if_it_were_the_only_reaction": {"r²SCAN+rVV10": [4.4, 4.4, 4.3, 4.3], "rev-vdW-DF2": [4.4, 4.4, 4.3, 4.3], "optB88-vdW": [4.4, 4.4, 4.3, 4.3], "spread": [0.0, 0.0, 0.0, 0.0]}}, {"equation": "aniline → NHPh* + H*, by N–H scission", "vibrations": "calculated and estimated", "over_its_transition_state_from_the_bound_molecule": {"log10_prefactor_per_second_at_250_C": 13.0, "log10_rate_constant_per_second": {"r²SCAN+rVV10": [5.7, 7.1, 8.0, 8.7], "rev-vdW-DF2": [6.4, 7.7, 8.6, 9.2], "optB88-vdW": [6.0, 7.3, 8.2, 8.9], "spread": [0.7, 0.6, 0.6, 0.5]}}, "log10_rate_per_site_per_second_if_it_were_the_only_reaction": {"r²SCAN+rVV10": [4.4, 4.4, 4.3, 4.3], "rev-vdW-DF2": [4.4, 4.4, 4.3, 4.3], "optB88-vdW": [4.4, 4.4, 4.3, 4.3], "spread": [0.0, 0.0, 0.0, 0.0]}}]}, "run_times": ["placing of the adsorbate's starts, by geometry alone: 3 s on 4 vCPUs (AMD EPYC).", "relaxations with a learned potential, and not DFT, 2 runs (78 atoms): 3 to 26 s each on one shared H100.", "anneals by molecular dynamics, and relaxations with a learned potential, and not DFT, 3 runs (78 atoms): 23 to 70 s each on one shared H100.", "search for poses with the learned potential PET-MAD-S 1.6.0 and D3 (78 atoms): 900 s on 16 vCPUs (AMD EPYC).", "r²SCAN+rVV10 relaxation, with the learned potential PET-MAD choosing the steps, 9 runs (64 to 78 atoms): 466 to 1,748 s each on 16 vCPUs (AMD EPYC, Intel Xeon).", "r²SCAN+rVV10 single point, with a search for lower electronic states, 10 runs (64 to 78 atoms): 1,601 to 5,635 s each on 16 vCPUs (AMD EPYC, Intel Xeon).", "r²SCAN+rVV10 relaxation of a molecule in the DFT code, with the learned potential PET-MAD choosing the steps (14 atoms): 25 s on 8 vCPUs (AMD EPYC).", "r²SCAN+rVV10 single point of a molecule in the DFT code, with a search for lower electronic states (14 atoms): 47 s on 8 vCPUs (AMD EPYC).", "search for the step's paths with the learned potential PET-MAD and D3(BJ), 2 runs (78 atoms): 1,730 to 2,560 s each on 16 vCPUs (AMD EPYC).", "r²SCAN+rVV10 search for saddles and their ends in the DFT code, with the learned potential PET-MAD choosing the steps, 2 runs (78 atoms): 3,267 to 9,924 s each on 32 vCPUs (AMD EPYC, Intel Xeon).", "rev-vdW-DF2 single point, with a search for lower electronic states, 3 runs (64 to 78 atoms): 881 to 2,199 s each on 16 vCPUs (AMD EPYC, Intel Xeon).", "optB88-vdW single point, with a search for lower electronic states, 4 runs (64 to 78 atoms): 890 to 2,726 s each on 16 vCPUs (AMD EPYC, Intel Xeon).", "RPBE single point, with a search for lower electronic states, 4 runs (64 to 78 atoms): 557 to 2,529 s each on 16 vCPUs (AMD EPYC, Intel Xeon).", "rev-vdW-DF2 single point of a molecule in the DFT code, with a search for lower electronic states (14 atoms): 17 s on 8 vCPUs (AMD EPYC).", "optB88-vdW single point of a molecule in the DFT code, with a search for lower electronic states (14 atoms): 16 s on 8 vCPUs (AMD EPYC).", "RPBE single point of a molecule in the DFT code, with a search for lower electronic states (14 atoms): 9 s on 8 vCPUs (AMD EPYC).", "rev-vdW-DF2 single points on 3 structures in the DFT code, with a search for lower electronic states, 2 runs (78 atoms): 2,451 to 3,521 s each on 16 vCPUs (AMD EPYC, Intel Xeon).", "optB88-vdW single points on 3 structures in the DFT code, with a search for lower electronic states, 2 runs (78 atoms): 2,906 to 7,392 s each on 16 vCPUs (AMD EPYC, Intel Xeon).", "RPBE single points on 3 structures in the DFT code, with a search for lower electronic states, 2 runs (78 atoms): 2,002 to 2,056 s each on 16 vCPUs (AMD EPYC).", "r²SCAN+rVV10 force constants by finite differences in the DFT code, 8 runs (64 to 78 atoms): 470 to 14,456 s each on 16 vCPUs (AMD EPYC, Intel Xeon).", "r²SCAN+rVV10 force constants by finite differences in the DFT code (14 atoms): 442 s on 8 vCPUs (AMD EPYC).", "a run of the DFT code that needed more memory (78 atoms): 2,956 s on 16 vCPUs (Intel Xeon).", "rev-vdW-DF2 single point, with a search for lower electronic states (78 atoms): 395 s on 32 vCPUs (AMD EPYC)."]}